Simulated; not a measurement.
{"formula": "PtS2", "space_group": "R-3m", "property": "point defect", "of": {"defect": "S vacancy"}, "method": {"name": "DD-RSH-CAM supercell at one k-point, with the atoms held where r²SCAN+rVV10 left them after a search in PBEsol, and corrected for its size", "program": "VASP 6.6.1, with our DFT code for the band gap and the permittivities, and pydefect 0.10.1 for the correction", "known_error": "Seven anion vacancies' levels were 0.2 eV from measured ones on average."}, "notes": ["Charges from +2 to −4 were calculated, in a supercell of 48 atoms whose images lie 9.8 Å apart. There, at one mean-value k-point, away from Γ, VASP relaxed 19 defect structures with PBEsol, and then, with r²SCAN+rVV10, the best at each charge that the defect held. A relaxation stops, often at its first step in the second functional, once it is predicted to gain under 4 meV more in the first or 8 meV in the second, and that gain is counted. One that runs out of steps may have up to 50 meV left. The size correction (after Kumagai and Oba) uses a static permittivity of 6.2 to 15.1 by axis.", "Each charge's spin was chosen at a k-point that splits degenerate levels, and in PBEsol unless another came close there, so a higher one may be the true one.", "The remaining notes are on the crystal's structure and ground state.", "The gap in r²SCAN+rVV10 is typically 20 to 30% too narrow, by our tests."], "caution": "Some of these results are doubtful; see the notes after them.", "structure": {"cell": {"a": 3.529, "c": 16.569}, "sites": [["Pt", "3a", 0, 0, 0], ["S", "6c", 0, 0, 0.2583]], "relaxed_in": "r²SCAN+rVV10", "starting_structure": "a calculated one from the Open Quantum Materials Database"}, "values": {"host_band_gap_eV": 1.72, "stable_charges": [1, 0, -1, -2], "transition_levels": [{"charges": "+1/0", "above_valence_band_eV": 0.34, "below_conduction_band_eV": 1.38}, {"charges": "0/-1", "above_valence_band_eV": 1.1, "below_conduction_band_eV": 0.62}, {"charges": "-1/-2", "above_valence_band_eV": 1.6, "below_conduction_band_eV": 0.12}]}, "ground_state": {"method": "r²SCAN+rVV10", "program": "our DFT code", "energy_above_hull_meV_per_atom": 9, "magnetic_order": "none"}, "notes_on_the_results": {"notes": ["VASP then ran DD-RSH-CAM on six of the defect's structures and on the perfect cell, with the atoms held. Those are the states that were stable in r²SCAN or might become so, and the hybrid hasn't tested any other charge. The valence-band top is the perfect cell's highest level, moved by r²SCAN's step from its k-point to the true top, and the gap of 1.7 eV is DD-RSH-CAM's by our DFT code. These values leave out spin–orbit coupling, which widens the ground state's gap by 0.02 eV. DD-RSH-CAM's share of exact exchange falls from 100% at short range to 9% at long range, which is the inverse of the crystal's electronic permittivity, and is half way between at 0.4 Å. Where a band edge is made of d levels whose shell isn't full, DD-RSH-CAM's gap can be far too wide: by 1 to 3 eV in the monoxides from MnO to NiO (Liu et al., 2020, J. Phys.: Condens. Matter 32, 015502). In our tests it is 0.7 eV too wide in TiO₂, whose shell is empty, and in LiCoO₂, whose cobalt has no moment, it is 6.5 eV where HSE06 gives 4.2.", "As the Fermi level rises through the gap, the defect's charge goes from +1 to 0, then −1, then −2. (+1/0) lies 0.34 eV above the valence-band top and 1.38 eV below the conduction-band bottom. (0/−1) lies 1.10 eV above the valence-band top and 0.62 eV below the conduction-band bottom. (−1/−2) lies 1.60 eV above the valence-band top and 0.12 eV below the conduction-band bottom.", "Counting from the valence-band top, the study from r²SCAN+rVV10's energies, in HSE06's gap of 1.8 eV, has (+1/0) at 0.38 eV; (0/−1) at 1.34 eV; (−1/−2) at 1.75 eV. That puts (+1/0) 1.38 eV, (0/−1) 0.42 eV and (−1/−2) 0.01 eV below HSE06's conduction-band bottom.", "At a charge of +1, with one unpaired electron and 53% of the atoms' spin on three S and two Pt, its 3 nearest Pt (at first 2.39 Å away) move by under 0.05 Å on average. At a charge of 0, its 3 nearest Pt (at first 2.39 Å away) move about 0.05 Å inwards. At a charge of −1, with one unpaired electron and 91% of the atoms' spin on three Pt and three S, its 3 nearest Pt (at first 2.39 Å away) move about 0.05 Å inwards. At a charge of −2, with two unpaired electrons and 88% of the atoms' spin on three Pt and three S, its 3 nearest Pt (at first 2.39 Å away) move about 0.05 Å inwards.", "That near the conduction-band bottom, and at so high a charge, (−1/−2) may not lie in the gap at all, given the error of the correction for the cell's size.", "In r²SCAN another spin lay about as low at a charge of −2. The hybrid wasn't run with that spin, so such a charge may be more stable than it seems here.", "The remaining notes are on the crystal's structure and ground state.", "The crystal lies 9 meV per atom above another structure of this formula, a measured one (COD 1541044) in space group P-3m1."]}, "run_times": {"this_property": ["Our DFT code, r²SCAN DFPT permittivity and Born charges with their ground state (3 atoms, 392 k-points, further k-points of its own for the field's response): 21 s on 4 vCPUs (AMD EPYC).", "Our DFT code, RPA@r²SCAN dielectric matrix at one q-point with its ground state (3 atoms, 16 k-points, 535 empty bands, 150 eV screening cutoff): 6 s on 4 vCPUs (Intel Xeon).", "Our DFT code, DD-RSH-CAM single point (3 atoms, 256 k-points): 19 s on 16 vCPUs (Intel Xeon).", "Our DFT code, DD-RSH-CAM's screened stand-in single point with band energies, 2 runs (3 atoms, 256 k-points): 17 s (bands at 1 k-point) and 26 s (bands at 4 k-points) on 16 vCPUs (AMD EPYC).", "Our DFT code, r²SCAN single point, 2 runs (3 atoms): 4 s (196 k-points) and 9 s (784 k-points) on 4 vCPUs.", "Our DFT code, r²SCAN single point with band energies, 2 runs (3 atoms, 196 k-points): 4 s (bands at 31 k-points) and 5 s (bands at 100 k-points) on 4 vCPUs (Intel Xeon).", "Our DFT code, HSE06 single point with band energies, 2 runs (3 atoms, 256 k-points): 11 s (bands at 1 k-point) and 16 s (bands at 4 k-points) on 16 vCPUs.", "Our DFT code, r²SCAN single point with band energies (3 atoms, 320 k-points, bands at 4 k-points): 4 s on 4 vCPUs (AMD EPYC).", "Our DFT code, r²SCAN DFPT Γ-point phonons, permittivity and Born charges with their ground state (3 atoms, 392 k-points, further k-points of its own for the field's response): 26 s on 4 vCPUs (Intel Xeon).", "pydefect, finite-size charge corrections, 28 runs: 2 to 4 s each on 4 vCPUs, summing to 74 s.", "Its runs, timed or not, include those on the perfect crystal, and the semilocal search for the defect's structures."]}}